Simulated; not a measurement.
{"formula": "Ag2ZnSnS4", "space_group": "I-4", "property": "self-trapping of a carrier as a small polaron", "of": {"carrier": "hole"}, "method": {"name": "r²SCAN supercell at one k-point, searched from several distortions in PBEsol, with the carrier's self-interaction avoided by taking its energy from an orbital of the distorted, neutral cell and its forces from a run with a twentieth of it", "program": "VASP 6.6.1, with our DFT code for the permittivities", "known_error": "In 34 cases in oxides and halides, of which only three were free holes, it agreed with measurement on whether a carrier traps itself."}, "notes": ["A starting distortion around a single atom was calculated for S and Ag, and for no other element.", "Only a few of the crystal's bonds and sites were distorted, so a trap elsewhere isn't ruled out.", "The values leave out spin–orbit coupling.", "The remaining notes are on the crystal's structure and ground state.", "r²SCAN puts Cu's and Ag's filled d levels too high, so such a compound's gap is typically 0.6 to 1.1 eV too narrow, and can close."], "structure": {"cell": {"a": 5.818, "c": 10.861}, "sites": [["Ag", "2a", 0, 0, 0], ["Ag", "2c", 0, 0.5, 0.25], ["Zn", "2b", 0, 0, 0.5], ["Sn", "2d", 0, 0.5, 0.75], ["S", "8g", 0.2238, 0.2448, 0.6213]], "relaxed_in": "r²SCAN", "starting_structure": "a calculated one from the Alexandria database"}, "values": {"trapping_energy_eV": 0.0}, "ground_state": {"method": "r²SCAN", "program": "our DFT code", "energy_above_hull_meV_per_atom": 0, "magnetic_order": "none"}, "notes_on_the_results": {"notes": ["The supercell has 48 atoms, and its images lie 10.7 Å apart. In that cell, at one mean-value k-point, away from Γ, VASP relaxed five starting distortions with PBEsol, in which none bound the hole, and then the likeliest of them with r²SCAN. In r²SCAN, at that k-point, the undistorted cell's highest filled orbital is 48% on S and 45% on Ag, counting only what lies within spheres about the atoms.", "No self-trapped hole was found. From the likeliest starting structure it spread too far to count as localised in both functionals, even when the forces that it exerts on the atoms were artificially increased. So the trapping energy is given as 0. A large polaron, wider than the cell, isn't ruled out."]}, "run_times": {"this_property": ["Our DFT code, r²SCAN single point (8 atoms, 4×4×4 k-mesh): 9 s on 4 vCPUs (AMD EPYC).", "Our DFT code, r²SCAN DFPT Γ-point phonons, permittivity and Born charges with their ground state (8 atoms, 128 k-points, 432-point k-mesh for the density and further k-points of its own for the field's response): 92 s on 16 vCPUs (AMD EPYC).", "pydefect, finite-size charge corrections: 3 s on 4 vCPUs (AMD EPYC)."]}}